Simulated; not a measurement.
{"formula": "Cs2CuFe3F12", "space_group": "P-1", "property": "band gap", "method": {"name": "HSE06, without phonons or spin–orbit coupling", "program": "dft", "known_error": "In our tests on 44 magnetic insulators of 3d metals, HSE06 missed the measured gap, mostly an edge of absorption, by 0.7 eV on average, and was usually too wide."}, "notes": ["HSE06 can hold up moments and open a false gap in a compound that is really a metal, as many with one d electron or a mixed valence are.", "Coordinates of k are in the reciprocal axes of the conventional cell.", "The remaining notes are on the crystal's structure and ground state.", "r²SCAN+U can choose the wrong magnetic order, or give one to a crystal that really has none.", "With a U, an order of the d orbitals can distort a crystal far more than it really does."], "caution": "The crystal's structure or ground state is in some doubt; see the notes after the results.", "values": {"band_gap_eV": 1.23, "gap_type": "direct", "valence_top_at": "zone-boundary point k = (0, 0.5, 0)", "conduction_bottom_at": "zone-boundary point k = (0, 0.5, 0)", "least_direct_gap_eV": 1.23, "sizes_of_the_largest_moments_within_atomic_spheres_μB": {"Fe": 4.1, "Cu": 0.82, "F": 0.12}}, "structure": {"cell": {"a": 7.207, "b": 7.318, "c": 7.45, "alpha": 91.33, "beta": 118.03, "gamma": 119.27}, "sites": [["Cs", "2i", 0.2565, 0.3739, 0.6318], ["Cu", "1a", 0, 0, 0], ["Fe", "1c", 0, 0.5, 0], ["Fe", "1d", 0.5, 0, 0], ["Fe", "1f", 0.5, 0, 0.5], ["F", "2i", 0.1261, 0.3155, 0.0738], ["F", "2i", 0.242, 0.6899, 0.3022], ["F", "2i", 0.2441, 0.0706, 0.9327], ["F", "2i", 0.25, 0.6625, 0.9337], ["F", "2i", 0.2764, 0.0869, 0.3456], ["F", "2i", 0.3546, 0.9201, 0.6708]], "relaxed_in": "r²SCAN+U (U = 2.5 eV on Fe)", "starting_structure": "a calculated one from the Alexandria database"}, "ground_state": {"method": "r²SCAN+U", "program": "dft", "energy_above_hull_meV_per_atom": 0, "band_gap_eV": 0.34, "magnetic_order": "ferrimagnetic", "kind_of_order_is_decided_in_this_method": false}, "notes_on_the_results": {"notes": ["Both edges belong to the minority spin.", "The conduction bands are as low at the zone-boundary point k = (−0.5, 0.5, 0.5), to within 0.01 eV.", "The remaining notes are on the crystal's structure and ground state.", "The crystal's relaxation began in space group R-3m with 18 atoms in the primitive cell, and didn't keep that symmetry.", "The magnetic order is undecided, since the runs disagree on how the lowest states rank."]}, "run_times": {"this_property": ["HSE06 single point with band energies (18 atoms, 3×3×3 k-mesh, bands at 7 k-points, spin-polarised): 2.1 min on 16 vCPUs (Intel Xeon)."]}}